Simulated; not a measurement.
{"material": "amorphous In₀.₅Y₀.₅O₁.₂₉N₀.₁₄ on GaN", "family": "amorphous insulators on GaN and silicon carbide", "design": {"channel": "GaN", "host": "In", "guest": "Y", "share": 0.5, "nitrogen": 0.1}, "what": "one periodic stack of amorphous In₀.₅Y₀.₅O₁.₂₉N₀.₁₄ and GaN(0001), with two interfaces", "formula": "Ga120In24Y24H18N128O69", "method": "Quenched from the melt with the learned potential PET-MAD, and partly relaxed in r²SCAN with the channel's inner planes held. The barriers use this stack's line-up, HSE06 edges for the channel, and dielectric-dependent PBE0 edges for the vibrating glass. The channel is two mirrored halves, whose backs are capped with hydrogen and face each other across a gap.", "check_against_measurements": {"summary": "Barriers for holes were compared with 18 photoemission values from three groups, mostly of simple oxides on GaN. A change of insulator within one group's values was 0.63 eV off, against 1.03 eV for predicting no change, but among the metal oxides alone it was hardly better than predicting no change. Barriers for electrons failed the same check (1.6 eV off, no better than no change), and oxynitrides, the interface's own dipole and the other properties are unchecked.", "properties": {"barrier for holes": {"bar": "missed, with an error in a change of 0.63 eV, where 0.5 was allowed and predicting no change gives 1.03", "least_change_taken_as_resolved": "0.65 eV"}}, "failed": {"barrier for electrons": "an error in a change of 1.63 eV, against a bar of 0.50 and 1.60 for predicting no change"}}, "known_limit": "Against 12 measured cases on GaN and SiC, ten of this method's conduction edges were within about 0.8 eV, as often high as low. MgO's was about 3 eV too low, and that of an oxide of Al and Ti 1.5 eV too high. So a change in the barrier for electrons between insulators was no better than predicting none.", "caveats": ["By our own rule, a cell is partly crystallised if its cations' strongest Bragg peak is over half a perfect crystal's. Glassy ones have 0.15 to 0.4 of it, and some lie between.", "The hybrid's gaps of these glasses can miss those of real films by about 2 eV either way. Silica's is 9.9 eV against a measured 8.9 (Afanas'ev and Stesmans, 2000), and MgO's barriers on GaN are 2.3 eV for holes and 0.1 for electrons, against a measured 1.2 and 2.8 (Supardan and colleagues, 2019)."], "quench_ps": 13.8, "partly_crystallised": false, "strongest_bragg_peak_of_the_cations": 0.424, "barriers_ev": {"electrons": 0.077, "holes": 0.186}, "r2scan_gap_at_one_k_point_ev": 1.376, "largest_force_left_ev_angstrom": 0.681, "structure_from_learned_potential": {"lattice_angstrom": [[9.567, 5.524, 0.0], [-9.567, 5.524, 0.0], [0.0, 0.0, 48.238]], "sites_fractional": [["Ga", 0.0061, 0.5003, 0.5831], ["Ga", 0.1737, 0.8319, 0.5819], ["Ga", 0.0054, 0.9994, 0.5819], ["Ga", 0.1729, 0.3304, 0.5821], ["Ga", 0.3412, 0.6665, 0.5817], ["Ga", 0.3386, 0.1649, 0.5816], ["Ga", 0.5072, 0.4996, 0.58], ["Ga", 0.6737, 0.8316, 0.5798], ["Ga", 0.5059, 0.9987, 0.5798], ["Ga", 0.6722, 0.3331, 0.5827], ["Ga", 0.8349, 0.6615, 0.5833], ["Ga", 0.8412, 0.169, 0.5811], ["N", 0.1727, 0.6653, 0.5689], ["N", 0.338, 0.9986, 0.5682], ["N", 0.1716, 0.1651, 0.5685], ["N", 0.337, 0.4978, 0.5686], ["N", 0.5056, 0.8318, 0.5677], ["N", 0.5053, 0.3312, 0.5682], ["N", 0.673, 0.6654, 0.5675], ["N", 0.8403, 0.0016, 0.5683], ["N", 0.673, 0.1665, 0.5683], ["N", 0.8389, 0.4979, 0.5689], ["N", 0.0045, 0.8317, 0.5695], ["N", 0.0081, 0.3344, 0.5688], ["Ga", 0.167, 0.6662, 0.5282], ["Ga", 0.3334, 0.9997, 0.5278], ["Ga", 0.1672, 0.1666, 0.528], ["Ga", 0.3334, 0.4996, 0.5279], ["Ga", 0.5003, 0.8328, 0.5274], ["Ga", 0.501, 0.3328, 0.5279], ["Ga", 0.668, 0.6663, 0.5275], ["Ga", 0.8346, 0.0007, 0.5278], ["Ga", 0.6678, 0.1673, 0.5278], ["Ga", 0.834, 0.4998, 0.5285], ["Ga", 0.0002, 0.8327, 0.5286], ["Ga", 0.0013, 0.334, 0.5282], ["N", 0.0, 0.5, 0.5145], ["N", 0.1667, 0.8333, 0.5145], ["N", 0.0, 0.0, 0.5145], ["N", 0.1667, 0.3333, 0.5145], ["N", 0.3333, 0.6667, 0.5145], ["N", 0.3333, 0.1667, 0.5145], ["N", 0.5, 0.5, 0.5145], ["N", 0.6667, 0.8333, 0.5145], ["N", 0.5, 0.0, 0.5145], ["N", 0.6667, 0.3333, 0.5145], ["N", 0.8333, 0.6667, 0.5145], ["N", 0.8333, 0.1667, 0.5145], ["Ga", 0.0, 0.5, 0.474], ["Ga", 0.1667, 0.8333, 0.474], ["Ga", 0.0, 0.0, 0.474], ["Ga", 0.1667, 0.3333, 0.474], ["Ga", 0.3333, 0.6667, 0.474], ["Ga", 0.3333, 0.1667, 0.474], ["Ga", 0.5, 0.5, 0.474], ["Ga", 0.6667, 0.8333, 0.474], ["Ga", 0.5, 0.0, 0.474], ["Ga", 0.6667, 0.3333, 0.474], ["Ga", 0.8333, 0.6667, 0.474], ["Ga", 0.8333, 0.1667, 0.474], ["N", 0.1667, 0.6667, 0.4607], ["N", 0.3333, 1.0, 0.4607], ["N", 0.1667, 0.1667, 0.4607], ["N", 0.3333, 0.5, 0.4607], ["N", 0.5, 0.8333, 0.4607], ["N", 0.5, 0.3333, 0.4607], ["N", 0.6667, 0.6667, 0.4607], ["N", 0.8333, 1.0, 0.4607], ["N", 0.6667, 0.1667, 0.4607], ["N", 0.8333, 0.5, 0.4607], ["N", 0.0, 0.8333, 0.4607], ["N", 1.0, 0.3333, 0.4607], ["Ga", 0.1667, 0.6667, 0.4201], ["Ga", 0.3333, 1.0, 0.4201], ["Ga", 0.1667, 0.1667, 0.4201], ["Ga", 0.3333, 0.5, 0.4201], ["Ga", 0.5, 0.8333, 0.4201], ["Ga", 0.5, 0.3333, 0.4201], ["Ga", 0.6667, 0.6667, 0.4201], ["Ga", 0.8333, 1.0, 0.4201], ["Ga", 0.6667, 0.1667, 0.4201], ["Ga", 0.8333, 0.5, 0.4201], ["Ga", 0.0, 0.8333, 0.4201], ["Ga", 1.0, 0.3333, 0.4201], ["N", 0.0, 0.5, 0.4069], ["N", 0.1667, 0.8333, 0.4069], ["N", 0.0, 0.0, 0.4069], ["N", 0.1667, 0.3333, 0.4069], ["N", 0.3333, 0.6667, 0.4069], ["N", 0.3333, 0.1667, 0.4069], ["N", 0.5, 0.5, 0.4069], ["N", 0.6667, 0.8333, 0.4069], ["N", 0.5, 0.0, 0.4069], ["N", 0.6667, 0.3333, 0.4069], ["N", 0.8333, 0.6667, 0.4069], ["N", 0.8333, 0.1667, 0.4069], ["Ga", 0.0, 0.5, 0.3663], ["Ga", 0.1667, 0.8333, 0.3663], ["Ga", 0.0, 0.0, 0.3663], ["Ga", 0.1667, 0.3333, 0.3663], ["Ga", 0.3333, 0.6667, 0.3663], ["Ga", 0.3333, 0.1667, 0.3663], ["Ga", 0.5, 0.5, 0.3663], ["Ga", 0.6667, 0.8333, 0.3663], ["Ga", 0.5, 0.0, 0.3663], ["Ga", 0.6667, 0.3333, 0.3663], ["Ga", 0.8333, 0.6667, 0.3663], ["Ga", 0.8333, 0.1667, 0.3663], ["N", 0.1667, 0.6667, 0.353], ["N", 0.3333, 1.0, 0.353], ["N", 0.1667, 0.1667, 0.353], ["N", 0.3333, 0.5, 0.353], ["N", 0.5, 0.8333, 0.353], ["N", 0.5, 0.3333, 0.353], ["N", 0.6667, 0.6667, 0.353], ["N", 0.8333, 1.0, 0.353], ["N", 0.6667, 0.1667, 0.353], ["N", 0.8333, 0.5, 0.353], ["N", 0.0, 0.8333, 0.353], ["N", 1.0, 0.3333, 0.353], ["H", 0.3333, 1.0, 0.3319], ["H", 0.1667, 0.1667, 0.3319], ["H", 0.3333, 0.5, 0.3319], ["H", 0.5, 0.8333, 0.3319], ["H", 0.6667, 0.6667, 0.3319], ["H", 0.6667, 0.1667, 0.3319], ["H", 0.8333, 0.5, 0.3319], ["H", 0.0, 0.8333, 0.3319], ["H", 1.0, 0.3333, 0.3319], ["Ga", 0.0, 0.5041, 0.0064], ["Ga", 0.1626, 0.832, 0.0019], ["Ga", 0.9951, 0.0088, 0.9995], ["Ga", 0.1657, 0.3371, 0.0073], ["Ga", 0.3296, 0.6629, 0.0001], ["Ga", 0.3292, 0.1661, 0.0018], ["Ga", 0.499, 0.4995, 0.0029], ["Ga", 0.6629, 0.834, 0.9989], ["Ga", 0.492, 0.9944, 0.9982], ["Ga", 0.6552, 0.3281, 0.9985], ["Ga", 0.8308, 0.6703, 0.9987], ["Ga", 0.8254, 0.1661, 0.9943], ["N", 0.1649, 0.6672, 0.0156], ["N", 0.3297, 0.9992, 0.0138], ["N", 0.1625, 0.1688, 0.0146], ["N", 0.3327, 0.4997, 0.0154], ["N", 0.4954, 0.8303, 0.013], ["N", 0.496, 0.332, 0.0147], ["N", 0.666, 0.6689, 0.0135], ["N", 0.8274, 0.0045, 0.0122], ["N", 0.6616, 0.1641, 0.0117], ["N", 0.8288, 0.4997, 0.0117], ["N", 0.9954, 0.8387, 0.0128], ["N", 0.9945, 0.3322, 0.0123], ["Ga", 0.1682, 0.6681, 0.0553], ["Ga", 0.3341, 0.9998, 0.0539], ["Ga", 0.1661, 0.1649, 0.055], ["Ga", 0.3348, 0.5016, 0.0554], ["Ga", 0.5002, 0.8337, 0.0533], ["Ga", 0.4999, 0.3329, 0.0544], ["Ga", 0.6674, 0.6683, 0.0538], ["Ga", 0.8321, 0.0008, 0.0528], ["Ga", 0.666, 0.1656, 0.0524], ["Ga", 0.8304, 0.4999, 0.0538], ["Ga", 0.9991, 0.8341, 0.0534], ["Ga", 0.9969, 0.3311, 0.0547], ["N", 0.0, 0.5, 0.0671], ["N", 0.1667, 0.8333, 0.0671], ["N", 0.0, 0.0, 0.0671], ["N", 0.1667, 0.3333, 0.0671], ["N", 0.3333, 0.6667, 0.0671], ["N", 0.3333, 0.1667, 0.0671], ["N", 0.5, 0.5, 0.0671], ["N", 0.6667, 0.8333, 0.0671], ["N", 0.5, 0.0, 0.0671], ["N", 0.6667, 0.3333, 0.0671], ["N", 0.8333, 0.6667, 0.0671], ["N", 0.8333, 0.1667, 0.0671], ["Ga", 0.0, 0.5, 0.1077], ["Ga", 0.1667, 0.8333, 0.1077], ["Ga", 0.0, 0.0, 0.1077], ["Ga", 0.1667, 0.3333, 0.1077], ["Ga", 0.3333, 0.6667, 0.1077], ["Ga", 0.3333, 0.1667, 0.1077], ["Ga", 0.5, 0.5, 0.1077], ["Ga", 0.6667, 0.8333, 0.1077], ["Ga", 0.5, 0.0, 0.1077], ["Ga", 0.6667, 0.3333, 0.1077], ["Ga", 0.8333, 0.6667, 0.1077], ["Ga", 0.8333, 0.1667, 0.1077], ["N", 0.1667, 0.6667, 0.121], ["N", 0.3333, 1.0, 0.121], ["N", 0.1667, 0.1667, 0.121], ["N", 0.3333, 0.5, 0.121], ["N", 0.5, 0.8333, 0.121], ["N", 0.5, 0.3333, 0.121], ["N", 0.6667, 0.6667, 0.121], ["N", 0.8333, 1.0, 0.121], ["N", 0.6667, 0.1667, 0.121], ["N", 0.8333, 0.5, 0.121], ["N", 0.0, 0.8333, 0.121], ["N", 1.0, 0.3333, 0.121], ["Ga", 0.1667, 0.6667, 0.1615], ["Ga", 0.3333, 1.0, 0.1615], ["Ga", 0.1667, 0.1667, 0.1615], ["Ga", 0.3333, 0.5, 0.1615], ["Ga", 0.5, 0.8333, 0.1615], ["Ga", 0.5, 0.3333, 0.1615], ["Ga", 0.6667, 0.6667, 0.1615], ["Ga", 0.8333, 1.0, 0.1615], ["Ga", 0.6667, 0.1667, 0.1615], ["Ga", 0.8333, 0.5, 0.1615], ["Ga", 0.0, 0.8333, 0.1615], ["Ga", 1.0, 0.3333, 0.1615], ["N", 0.0, 0.5, 0.1748], ["N", 0.1667, 0.8333, 0.1748], ["N", 0.0, 0.0, 0.1748], ["N", 0.1667, 0.3333, 0.1748], ["N", 0.3333, 0.6667, 0.1748], ["N", 0.3333, 0.1667, 0.1748], ["N", 0.5, 0.5, 0.1748], ["N", 0.6667, 0.8333, 0.1748], ["N", 0.5, 0.0, 0.1748], ["N", 0.6667, 0.3333, 0.1748], ["N", 0.8333, 0.6667, 0.1748], ["N", 0.8333, 0.1667, 0.1748], ["Ga", 0.0, 0.5, 0.2154], ["Ga", 0.1667, 0.8333, 0.2154], ["Ga", 0.0, 0.0, 0.2154], ["Ga", 0.1667, 0.3333, 0.2154], ["Ga", 0.3333, 0.6667, 0.2154], ["Ga", 0.3333, 0.1667, 0.2154], ["Ga", 0.5, 0.5, 0.2154], ["Ga", 0.6667, 0.8333, 0.2154], ["Ga", 0.5, 0.0, 0.2154], ["Ga", 0.6667, 0.3333, 0.2154], ["Ga", 0.8333, 0.6667, 0.2154], ["Ga", 0.8333, 0.1667, 0.2154], ["N", 0.1667, 0.6667, 0.2286], ["N", 0.3333, 1.0, 0.2286], ["N", 0.1667, 0.1667, 0.2286], ["N", 0.3333, 0.5, 0.2286], ["N", 0.5, 0.8333, 0.2286], ["N", 0.5, 0.3333, 0.2286], ["N", 0.6667, 0.6667, 0.2286], ["N", 0.8333, 1.0, 0.2286], ["N", 0.6667, 0.1667, 0.2286], ["N", 0.8333, 0.5, 0.2286], ["N", 0.0, 0.8333, 0.2286], ["N", 1.0, 0.3333, 0.2286], ["H", 0.3333, 1.0, 0.2498], ["H", 0.1667, 0.1667, 0.2498], ["H", 0.3333, 0.5, 0.2498], ["H", 0.5, 0.8333, 0.2498], ["H", 0.6667, 0.6667, 0.2498], ["H", 0.6667, 0.1667, 0.2498], ["H", 0.8333, 0.5, 0.2498], ["H", 0.0, 0.8333, 0.2498], ["H", 1.0, 0.3333, 0.2498], ["O", 0.0362, 0.2263, 0.8014], ["N", 0.8297, 0.1784, 0.9551], ["O", 0.0657, 0.2066, 0.7293], ["N", 0.2134, 0.5241, 0.7254], ["Y", 0.511, 0.4079, 0.8751], ["O", 0.1625, 0.531, 0.7976], ["Y", 0.1897, 0.5017, 0.6465], ["In", 0.5577, 0.6694, 0.643], ["O", 0.5296, 0.838, 0.666], ["O", 0.7817, 0.9526, 0.7851], ["O", 0.8098, 0.1823, 0.835], ["O", 0.5112, 0.9934, 0.6186], ["O", 0.0394, 0.274, 0.8809], ["O", 0.183, 0.3184, 0.6219], ["Y", 0.8515, 0.6274, 0.7612], ["O", 0.1772, 0.7941, 0.8614], ["In", 0.5102, 0.1597, 0.6427], ["Y", 0.2846, 0.371, 0.7444], ["O", 0.376, 0.998, 0.6711], ["O", 0.3161, 0.0818, 0.801], ["O", 0.1319, 0.5798, 0.9046], ["O", 0.2422, 0.6809, 0.6749], ["O", 0.0158, 0.7611, 0.7975], ["In", 0.3721, 0.339, 0.6415], ["Y", 0.1529, 0.7036, 0.82], ["O", 0.2829, 0.8127, 0.782], ["O", 0.4895, 0.2966, 0.6708], ["Y", 0.0922, 0.9208, 0.8743], ["In", 0.0103, 0.3541, 0.7131], ["Y", 0.5702, 0.46, 0.7044], ["O", 0.3477, 0.1658, 0.6199], ["O", 0.9351, 0.4757, 0.69], ["O", 0.8544, 0.1724, 0.6202], ["In", 0.3467, 0.8348, 0.644], ["O", 0.8393, 0.0009, 0.6728], ["O", 0.798, 0.4018, 0.8986], ["Y", 0.4203, 0.6667, 0.7014], ["O", 0.1857, 0.3478, 0.9271], ["O", 0.3581, 0.6703, 0.6203], ["In", 0.7696, 0.5281, 0.8248], ["Y", 0.2139, 0.2039, 0.8122], ["O", 0.2792, 0.6097, 0.9653], ["N", 0.5722, 0.137, 0.7256], ["O", 0.6846, 0.1501, 0.6656], ["O", 0.0621, 0.0446, 0.8435], ["O", 0.4894, 0.5624, 0.7331], ["O", 0.9369, 0.9223, 0.9043], ["O", 0.6154, 0.113, 0.7871], ["In", 0.3848, 0.8341, 0.8683], ["O", 0.2962, 0.6343, 0.8508], ["O", 0.4921, 0.5038, 0.9651], ["O", 0.38, 0.2779, 0.7227], ["O", 0.8242, 0.7898, 0.7373], ["Y", 0.8996, 0.8676, 0.8119], ["O", 0.659, 0.8308, 0.9605], ["In", 0.6462, 0.6555, 0.9406], ["Y", 0.9722, 0.573, 0.8782], ["Y", 0.2268, 0.463, 0.8855], ["Y", 0.4699, 0.9566, 0.7565], ["N", 0.8863, 0.7123, 0.8571], ["O", 0.5171, 0.5026, 0.618], ["Y", 0.2524, 0.733, 0.9362], ["Y", 0.368, 0.5592, 0.8155], ["O", 0.758, 0.8969, 0.8441], ["O", 0.3083, 0.1638, 0.9644], ["O", 0.8993, 0.2908, 0.7543], ["In", 0.508, 0.1565, 0.8187], ["O", 0.5056, 0.7625, 0.7963], ["Y", 0.3989, 0.0912, 0.9325], ["O", 0.0244, 0.3116, 0.6694], ["O", 0.9966, 0.8134, 0.68], ["N", 0.5841, 0.6118, 0.8998], ["N", 0.6171, 0.3358, 0.8448], ["O", 0.6202, 0.3194, 0.9615], ["O", 0.8283, 0.6844, 0.9603], ["O", 0.9631, 0.5071, 0.8364], ["O", 0.3418, 0.4006, 0.8505], ["O", 0.7975, 0.4341, 0.7875], ["O", 0.589, 0.1332, 0.9125], ["In", 0.6883, 0.9947, 0.6395], ["O", 0.7843, 0.0651, 0.8957], ["In", 0.3888, 0.1147, 0.7058], ["Y", 0.9787, 0.1582, 0.9241], ["O", 0.6486, 0.6657, 0.6815], ["In", 0.1727, 0.9223, 0.7697], ["In", 0.0039, 0.8201, 0.6372], ["O", 0.7272, 0.6591, 0.796], ["In", 0.7514, 0.7687, 0.8777], ["N", 0.5561, 0.8526, 0.7297], ["In", 0.9148, 0.1029, 0.8574], ["In", 0.8319, 0.838, 0.6957], ["In", 0.9474, 0.114, 0.7637], ["In", 0.7085, 0.2905, 0.7523], ["O", 0.0068, 0.0393, 0.9617], ["O", 0.34, 0.3929, 0.7879], ["O", 0.6785, 0.3194, 0.6206], ["O", 0.0659, 0.0229, 0.7805], ["Y", 0.6958, 0.1998, 0.8716], ["O", 0.3745, 0.4987, 0.6677], ["O", 0.4033, 0.2656, 0.9079], ["Y", 0.9353, 0.3488, 0.8036], ["O", 0.4613, 0.9651, 0.9605], ["Y", 0.6259, 0.9664, 0.9302], ["Y", 0.6291, 0.7482, 0.7606], ["Y", 0.0838, 0.693, 0.6997], ["In", 0.6219, 0.013, 0.6994], ["In", 0.0023, 0.1475, 0.645], ["O", 0.1812, 0.829, 0.6206], ["O", 0.0177, 0.0014, 0.6211], ["In", 0.195, 0.6265, 0.7586], ["O", 0.2758, 0.94, 0.7326], ["N", 0.5232, 0.0072, 0.8461], ["Y", 0.8486, 0.3607, 0.6496], ["O", 0.6893, 0.8347, 0.6179], ["O", 0.7186, 0.4653, 0.7329], ["O", 0.8378, 0.6533, 0.621], ["O", 0.434, 0.8215, 0.9085], ["O", 0.1378, 0.7969, 0.9652], ["In", 0.7593, 0.3037, 0.9362], ["Y", 0.0165, 0.871, 0.9429], ["In", 0.3496, 0.3422, 0.9422], ["O", 0.0487, 0.6778, 0.7438], ["O", 0.2, 0.9251, 0.9146], ["O", 0.0195, 0.4885, 0.6212], ["In", 0.6441, 0.9646, 0.8159]]}, "structure_after_r2scan": {"lattice_angstrom": [[9.567, 5.524, 0.0], [-9.567, 5.524, 0.0], [0.0, 0.0, 48.238]], "sites_fractional": [["Ga", 0.0038, 0.5005, 0.5829], ["Ga", 0.1712, 0.833, 0.582], ["Ga", 0.0046, 0.0014, 0.5815], ["Ga", 0.1713, 0.3319, 0.5819], ["Ga", 0.3388, 0.6674, 0.5816], ["Ga", 0.3371, 0.1659, 0.5818], ["Ga", 0.5058, 0.5009, 0.5802], ["Ga", 0.6719, 0.8329, 0.5801], ["Ga", 0.5043, 1.0, 0.5804], ["Ga", 0.6702, 0.3337, 0.5827], ["Ga", 0.834, 0.6629, 0.583], ["Ga", 0.8386, 0.1691, 0.5814], ["N", 0.1705, 0.6665, 0.5688], ["N", 0.3368, 0.9997, 0.5684], ["N", 0.1712, 0.1669, 0.5684], ["N", 0.3357, 0.4992, 0.5684], ["N", 0.5039, 0.8333, 0.5678], ["N", 0.5039, 0.3326, 0.5682], ["N", 0.6716, 0.6668, 0.5676], ["N", 0.8387, 0.0024, 0.5682], ["N", 0.6712, 0.1672, 0.5684], ["N", 0.837, 0.4985, 0.5688], ["N", 0.0033, 0.8331, 0.5692], ["N", 0.0059, 0.3344, 0.5687], ["Ga", 0.1668, 0.6664, 0.5283], ["Ga", 0.3334, 0.9999, 0.5279], ["Ga", 0.1673, 0.1669, 0.528], ["Ga", 0.3333, 0.4998, 0.528], ["Ga", 0.5002, 0.8332, 0.5276], ["Ga", 0.5008, 0.333, 0.528], ["Ga", 0.6678, 0.6666, 0.5276], ["Ga", 0.8343, 0.0007, 0.5278], ["Ga", 0.6675, 0.1673, 0.528], ["Ga", 0.8338, 0.4998, 0.5285], ["Ga", 0.0001, 0.833, 0.5285], ["Ga", 0.001, 0.3339, 0.5282], ["N", 0.0, 0.5, 0.5145], ["N", 0.1667, 0.8333, 0.5145], ["N", 0.0, 0.0, 0.5145], ["N", 0.1667, 0.3333, 0.5145], ["N", 0.3333, 0.6667, 0.5145], ["N", 0.3333, 0.1667, 0.5145], ["N", 0.5, 0.5, 0.5145], ["N", 0.6667, 0.8333, 0.5145], ["N", 0.5, 0.0, 0.5145], ["N", 0.6667, 0.3333, 0.5145], ["N", 0.8333, 0.6667, 0.5145], ["N", 0.8333, 0.1667, 0.5145], ["Ga", 0.0, 0.5, 0.474], ["Ga", 0.1667, 0.8333, 0.474], ["Ga", 0.0, 0.0, 0.474], ["Ga", 0.1667, 0.3333, 0.474], ["Ga", 0.3333, 0.6667, 0.474], ["Ga", 0.3333, 0.1667, 0.474], ["Ga", 0.5, 0.5, 0.474], ["Ga", 0.6667, 0.8333, 0.474], ["Ga", 0.5, 0.0, 0.474], ["Ga", 0.6667, 0.3333, 0.474], ["Ga", 0.8333, 0.6667, 0.474], ["Ga", 0.8333, 0.1667, 0.474], ["N", 0.1667, 0.6667, 0.4607], ["N", 0.3333, 1.0, 0.4607], ["N", 0.1667, 0.1667, 0.4607], ["N", 0.3333, 0.5, 0.4607], ["N", 0.5, 0.8333, 0.4607], ["N", 0.5, 0.3333, 0.4607], ["N", 0.6667, 0.6667, 0.4607], ["N", 0.8333, 1.0, 0.4607], ["N", 0.6667, 0.1667, 0.4607], ["N", 0.8333, 0.5, 0.4607], ["N", 0.0, 0.8333, 0.4607], ["N", 1.0, 0.3333, 0.4607], ["Ga", 0.1667, 0.6667, 0.4201], ["Ga", 0.3333, 1.0, 0.4201], ["Ga", 0.1667, 0.1667, 0.4201], ["Ga", 0.3333, 0.5, 0.4201], ["Ga", 0.5, 0.8333, 0.4201], ["Ga", 0.5, 0.3333, 0.4201], ["Ga", 0.6667, 0.6667, 0.4201], ["Ga", 0.8333, 1.0, 0.4201], ["Ga", 0.6667, 0.1667, 0.4201], ["Ga", 0.8333, 0.5, 0.4201], ["Ga", 0.0, 0.8333, 0.4201], ["Ga", 1.0, 0.3333, 0.4201], ["N", 0.0, 0.5, 0.4069], ["N", 0.1667, 0.8333, 0.4069], ["N", 0.0, 0.0, 0.4069], ["N", 0.1667, 0.3333, 0.4069], ["N", 0.3333, 0.6667, 0.4069], ["N", 0.3333, 0.1667, 0.4069], ["N", 0.5, 0.5, 0.4069], ["N", 0.6667, 0.8333, 0.4069], ["N", 0.5, 0.0, 0.4069], ["N", 0.6667, 0.3333, 0.4069], ["N", 0.8333, 0.6667, 0.4069], ["N", 0.8333, 0.1667, 0.4069], ["Ga", 0.0, 0.5, 0.3663], ["Ga", 0.1667, 0.8333, 0.3663], ["Ga", 0.0, 0.0, 0.3663], ["Ga", 0.1667, 0.3333, 0.3663], ["Ga", 0.3333, 0.6667, 0.3663], ["Ga", 0.3333, 0.1667, 0.3663], ["Ga", 0.5, 0.5, 0.3663], ["Ga", 0.6667, 0.8333, 0.3663], ["Ga", 0.5, 0.0, 0.3663], ["Ga", 0.6667, 0.3333, 0.3663], ["Ga", 0.8333, 0.6667, 0.3663], ["Ga", 0.8333, 0.1667, 0.3663], ["N", 0.1667, 0.6667, 0.353], ["N", 0.3333, 1.0, 0.353], ["N", 0.1667, 0.1667, 0.353], ["N", 0.3333, 0.5, 0.353], ["N", 0.5, 0.8333, 0.353], ["N", 0.5, 0.3333, 0.353], ["N", 0.6667, 0.6667, 0.353], ["N", 0.8333, 1.0, 0.353], ["N", 0.6667, 0.1667, 0.353], ["N", 0.8333, 0.5, 0.353], ["N", 0.0, 0.8333, 0.353], ["N", 1.0, 0.3333, 0.353], ["H", 0.3333, 1.0, 0.3319], ["H", 0.1667, 0.1667, 0.3319], ["H", 0.3333, 0.5, 0.3319], ["H", 0.5, 0.8333, 0.3319], ["H", 0.6667, 0.6667, 0.3319], ["H", 0.6667, 0.1667, 0.3319], ["H", 0.8333, 0.5, 0.3319], ["H", 0.0, 0.8333, 0.3319], ["H", 1.0, 0.3333, 0.3319], ["Ga", 0.0013, 0.5061, 0.005], ["Ga", 0.1612, 0.8305, 0.0023], ["Ga", 0.9928, 0.01, 0.9991], ["Ga", 0.1646, 0.3381, 0.0068], ["Ga", 0.3262, 0.6608, 0.9991], ["Ga", 0.3269, 0.1689, 0.0007], ["Ga", 0.4968, 0.4984, 0.0009], ["Ga", 0.66, 0.8322, 0.9988], ["Ga", 0.4902, 0.9942, 0.9982], ["Ga", 0.6541, 0.3271, 0.9978], ["Ga", 0.8303, 0.6708, 0.998], ["Ga", 0.824, 0.1676, 0.9942], ["N", 0.1654, 0.6672, 0.0158], ["N", 0.3277, 0.0013, 0.0132], ["N", 0.1606, 0.1691, 0.0144], ["N", 0.333, 0.5003, 0.0149], ["N", 0.4921, 0.8292, 0.0127], ["N", 0.4954, 0.3326, 0.014], ["N", 0.6638, 0.6667, 0.0129], ["N", 0.825, 0.0042, 0.012], ["N", 0.6599, 0.1638, 0.0118], ["N", 0.8282, 0.4996, 0.0111], ["N", 0.9942, 0.8395, 0.0127], ["N", 0.9936, 0.3333, 0.0124], ["Ga", 0.1682, 0.6677, 0.0552], ["Ga", 0.3339, 0.0005, 0.0536], ["Ga", 0.166, 0.1651, 0.0547], ["Ga", 0.3352, 0.5018, 0.0549], ["Ga", 0.4994, 0.8333, 0.053], ["Ga", 0.4998, 0.3332, 0.0538], ["Ga", 0.6668, 0.6675, 0.0533], ["Ga", 0.8316, 0.0007, 0.0526], ["Ga", 0.6657, 0.1656, 0.0523], ["Ga", 0.8305, 0.4999, 0.0533], ["Ga", 0.9986, 0.8344, 0.0532], ["Ga", 0.9968, 0.3314, 0.0544], ["N", 0.0, 0.5, 0.0671], ["N", 0.1667, 0.8333, 0.0671], ["N", 0.0, 0.0, 0.0671], ["N", 0.1667, 0.3333, 0.0671], ["N", 0.3333, 0.6667, 0.0671], ["N", 0.3333, 0.1667, 0.0671], ["N", 0.5, 0.5, 0.0671], ["N", 0.6667, 0.8333, 0.0671], ["N", 0.5, 0.0, 0.0671], ["N", 0.6667, 0.3333, 0.0671], ["N", 0.8333, 0.6667, 0.0671], ["N", 0.8333, 0.1667, 0.0671], ["Ga", 0.0, 0.5, 0.1077], ["Ga", 0.1667, 0.8333, 0.1077], ["Ga", 0.0, 0.0, 0.1077], ["Ga", 0.1667, 0.3333, 0.1077], ["Ga", 0.3333, 0.6667, 0.1077], ["Ga", 0.3333, 0.1667, 0.1077], ["Ga", 0.5, 0.5, 0.1077], ["Ga", 0.6667, 0.8333, 0.1077], ["Ga", 0.5, 0.0, 0.1077], ["Ga", 0.6667, 0.3333, 0.1077], ["Ga", 0.8333, 0.6667, 0.1077], ["Ga", 0.8333, 0.1667, 0.1077], ["N", 0.1667, 0.6667, 0.121], ["N", 0.3333, 1.0, 0.121], ["N", 0.1667, 0.1667, 0.121], ["N", 0.3333, 0.5, 0.121], ["N", 0.5, 0.8333, 0.121], ["N", 0.5, 0.3333, 0.121], ["N", 0.6667, 0.6667, 0.121], ["N", 0.8333, 1.0, 0.121], ["N", 0.6667, 0.1667, 0.121], ["N", 0.8333, 0.5, 0.121], ["N", 0.0, 0.8333, 0.121], ["N", 1.0, 0.3333, 0.121], ["Ga", 0.1667, 0.6667, 0.1615], ["Ga", 0.3333, 1.0, 0.1615], ["Ga", 0.1667, 0.1667, 0.1615], ["Ga", 0.3333, 0.5, 0.1615], ["Ga", 0.5, 0.8333, 0.1615], ["Ga", 0.5, 0.3333, 0.1615], ["Ga", 0.6667, 0.6667, 0.1615], ["Ga", 0.8333, 1.0, 0.1615], ["Ga", 0.6667, 0.1667, 0.1615], ["Ga", 0.8333, 0.5, 0.1615], ["Ga", 0.0, 0.8333, 0.1615], ["Ga", 1.0, 0.3333, 0.1615], ["N", 0.0, 0.5, 0.1748], ["N", 0.1667, 0.8333, 0.1748], ["N", 0.0, 0.0, 0.1748], ["N", 0.1667, 0.3333, 0.1748], ["N", 0.3333, 0.6667, 0.1748], ["N", 0.3333, 0.1667, 0.1748], ["N", 0.5, 0.5, 0.1748], ["N", 0.6667, 0.8333, 0.1748], ["N", 0.5, 0.0, 0.1748], ["N", 0.6667, 0.3333, 0.1748], ["N", 0.8333, 0.6667, 0.1748], ["N", 0.8333, 0.1667, 0.1748], ["Ga", 0.0, 0.5, 0.2154], ["Ga", 0.1667, 0.8333, 0.2154], ["Ga", 0.0, 0.0, 0.2154], ["Ga", 0.1667, 0.3333, 0.2154], ["Ga", 0.3333, 0.6667, 0.2154], ["Ga", 0.3333, 0.1667, 0.2154], ["Ga", 0.5, 0.5, 0.2154], ["Ga", 0.6667, 0.8333, 0.2154], ["Ga", 0.5, 0.0, 0.2154], ["Ga", 0.6667, 0.3333, 0.2154], ["Ga", 0.8333, 0.6667, 0.2154], ["Ga", 0.8333, 0.1667, 0.2154], ["N", 0.1667, 0.6667, 0.2286], ["N", 0.3333, 1.0, 0.2286], ["N", 0.1667, 0.1667, 0.2286], ["N", 0.3333, 0.5, 0.2286], ["N", 0.5, 0.8333, 0.2286], ["N", 0.5, 0.3333, 0.2286], ["N", 0.6667, 0.6667, 0.2286], ["N", 0.8333, 1.0, 0.2286], ["N", 0.6667, 0.1667, 0.2286], ["N", 0.8333, 0.5, 0.2286], ["N", 0.0, 0.8333, 0.2286], ["N", 1.0, 0.3333, 0.2286], ["H", 0.3333, 1.0, 0.2498], ["H", 0.1667, 0.1667, 0.2498], ["H", 0.3333, 0.5, 0.2498], ["H", 0.5, 0.8333, 0.2498], ["H", 0.6667, 0.6667, 0.2498], ["H", 0.6667, 0.1667, 0.2498], ["H", 0.8333, 0.5, 0.2498], ["H", 0.0, 0.8333, 0.2498], ["H", 1.0, 0.3333, 0.2498], ["O", 0.006, 0.2353, 0.8093], ["N", 0.8324, 0.1861, 0.9552], ["O", 0.0437, 0.2204, 0.732], ["N", 0.1955, 0.5386, 0.726], ["Y", 0.473, 0.4224, 0.8754], ["O", 0.134, 0.5457, 0.7989], ["Y", 0.1824, 0.5049, 0.647], ["In", 0.55, 0.6721, 0.6435], ["O", 0.5193, 0.8374, 0.6657], ["O", 0.7569, 0.9671, 0.785], ["O", 0.7746, 0.2002, 0.8339], ["O", 0.5077, 0.9981, 0.6193], ["O", 0.9519, 0.2697, 0.8832], ["O", 0.1789, 0.3226, 0.6216], ["Y", 0.8286, 0.6368, 0.7613], ["O", 0.1572, 0.8239, 0.8625], ["In", 0.5073, 0.1651, 0.6437], ["Y", 0.267, 0.3847, 0.7447], ["O", 0.3833, 0.0019, 0.674], ["O", 0.2977, 0.1004, 0.8], ["O", 0.101, 0.5991, 0.9045], ["O", 0.2295, 0.6847, 0.6742], ["O", 0.992, 0.774, 0.7959], ["In", 0.3652, 0.3425, 0.6417], ["Y", 0.1219, 0.7177, 0.8222], ["O", 0.2544, 0.8244, 0.7832], ["O", 0.4764, 0.2966, 0.6713], ["Y", 0.1528, 0.9967, 0.8795], ["In", 0.9934, 0.3649, 0.714], ["Y", 0.5521, 0.4648, 0.7046], ["O", 0.347, 0.1705, 0.62], ["O", 0.9223, 0.481, 0.6894], ["O", 0.848, 0.1723, 0.6203], ["In", 0.3407, 0.8381, 0.6439], ["O", 0.8432, 0.9994, 0.67], ["O", 0.7812, 0.4259, 0.9001], ["Y", 0.404, 0.673, 0.7019], ["O", 0.1737, 0.3419, 0.9172], ["O", 0.3497, 0.6714, 0.62], ["In", 0.7202, 0.5394, 0.8248], ["Y", 0.1983, 0.2205, 0.8139], ["O", 0.2638, 0.5977, 0.9648], ["N", 0.5428, 0.1463, 0.7275], ["O", 0.6798, 0.154, 0.6667], ["O", 0.0613, 0.0681, 0.8478], ["O", 0.474, 0.5716, 0.7331], ["O", 0.9677, 0.9049, 0.9033], ["O", 0.5885, 0.1243, 0.7879], ["In", 0.3641, 0.8485, 0.8698], ["O", 0.269, 0.6532, 0.8503], ["O", 0.4848, 0.4953, 0.9628], ["O", 0.3477, 0.2869, 0.7199], ["O", 0.8065, 0.8011, 0.7372], ["Y", 0.8736, 0.8724, 0.8132], ["O", 0.6467, 0.8222, 0.961], ["In", 0.6467, 0.6547, 0.9397], ["Y", 0.9363, 0.6183, 0.8802], ["Y", 0.1549, 0.4633, 0.8813], ["Y", 0.4439, 0.9629, 0.7584], ["N", 0.8411, 0.7174, 0.8507], ["O", 0.5106, 0.5055, 0.6181], ["Y", 0.2457, 0.7352, 0.936], ["Y", 0.3399, 0.5769, 0.8156], ["O", 0.7485, 0.9281, 0.8433], ["O", 0.3052, 0.1766, 0.9632], ["O", 0.8804, 0.3069, 0.7575], ["In", 0.4834, 0.1659, 0.8198], ["O", 0.4802, 0.7785, 0.7955], ["Y", 0.4252, 0.1177, 0.9345], ["O", 0.018, 0.317, 0.6698], ["O", 0.9924, 0.8199, 0.68], ["N", 0.5961, 0.6221, 0.8987], ["N", 0.5776, 0.3477, 0.8454], ["O", 0.6168, 0.3075, 0.9606], ["O", 0.8297, 0.6887, 0.9598], ["O", 0.9528, 0.5191, 0.8427], ["O", 0.298, 0.41, 0.8504], ["O", 0.7698, 0.4487, 0.7902], ["O", 0.6063, 0.138, 0.9113], ["In", 0.6855, 0.9965, 0.6415], ["O", 0.7783, 0.9858, 0.9024], ["In", 0.3619, 0.121, 0.707], ["Y", 0.9616, 0.1484, 0.9238], ["O", 0.6449, 0.6685, 0.6813], ["In", 0.1496, 0.94, 0.7707], ["In", 0.9976, 0.826, 0.6374], ["O", 0.699, 0.6752, 0.7936], ["In", 0.7585, 0.8091, 0.8794], ["N", 0.524, 0.8596, 0.7296], ["In", 0.9117, 0.136, 0.85], ["In", 0.8252, 0.8422, 0.6956], ["In", 0.9264, 0.1351, 0.7671], ["In", 0.6838, 0.2963, 0.7543], ["O", 0.0041, 0.0401, 0.9612], ["O", 0.3089, 0.4066, 0.7884], ["O", 0.6741, 0.3217, 0.6206], ["O", 0.0471, 0.0464, 0.7827], ["Y", 0.6866, 0.2402, 0.8705], ["O", 0.3682, 0.5041, 0.6678], ["O", 0.3749, 0.2477, 0.9045], ["Y", 0.9112, 0.3726, 0.806], ["O", 0.4559, 0.9646, 0.9608], ["Y", 0.6118, 0.9518, 0.9301], ["Y", 0.6113, 0.7645, 0.7604], ["Y", 0.0737, 0.6978, 0.7004], ["In", 0.5729, 0.0165, 0.6993], ["In", 0.0006, 0.154, 0.6448], ["O", 0.1763, 0.8342, 0.6207], ["O", 0.0178, 0.0079, 0.6203], ["In", 0.1724, 0.638, 0.7598], ["O", 0.2435, 0.9443, 0.7328], ["N", 0.5012, 0.0243, 0.8479], ["Y", 0.8434, 0.3635, 0.6497], ["O", 0.6805, 0.8368, 0.618], ["O", 0.6957, 0.469, 0.734], ["O", 0.836, 0.6575, 0.6205], ["O", 0.4231, 0.8139, 0.9076], ["O", 0.124, 0.7767, 0.9665], ["In", 0.771, 0.3149, 0.9348], ["Y", 0.0294, 0.8762, 0.9439], ["In", 0.3296, 0.3456, 0.939], ["O", 0.0198, 0.6718, 0.7433], ["O", 0.2288, 0.9406, 0.9187], ["O", 0.0133, 0.4882, 0.6208], ["In", 0.6195, 0.9778, 0.8171]]}, "definitions": "The barrier for holes is the channel's valence edge less the insulator's, and that for electrons is the insulator's conduction edge less the channel's. By our own rule, the glass's valence edge passes over one filled level for every 20 anions, which in oxides usually puts it 0.2 to 0.7 eV under the highest, and with nitrogen can put it further. Its conduction edge passes over up to as many empty levels that are spread over fewer than ten atoms.", "run_times": ["r²SCAN and HSE06 on the channel's crystal (4 atoms): 11 s on 16 vCPUs (Intel Xeon).", "melt, quench and vibrations of the glass with PET-MAD, 6 runs (107 atoms): 1,765 to 1,894 s each on 4 vCPUs (AMD EPYC).", "r²SCAN relaxation of the glass in the DFT code, 6 runs (107 atoms): 150 to 512 s each on 16 vCPUs (AMD EPYC, Intel Xeon).", "levels of the glass in the DFT code, once with HSE06 and twice with dielectric-dependent PBE0, 6 runs (107 atoms): 291 to 744 s each on 16 vCPUs (AMD EPYC, Intel Xeon).", "melt and quench of the insulator on the channel with PET-MAD, 10 runs (293 atoms): 664 to 1,502 s each on 16 vCPUs (AMD EPYC, Intel Xeon).", "r²SCAN relaxation of the stack in the DFT code, 10 runs (383 atoms): 499 to 1,535 s each on 16 vCPUs (Intel Xeon)."]}